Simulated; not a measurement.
{"film": "amorphous In–Ga–Zn oxide (In:Ga:Zn = 3:1:1)", "defect": "one H in an oxygen vacancy", "method": "Plane-wave PAW DFT in VASP 6.6.1, with the potentials In_d, Ga_d_GW, Zn, O and H, at 450 eV, in a periodic amorphous cell of about 72 metal atoms, made self-consistent at the one k-point (¼, ¼, ¼). Each run begins with a rough one in PBEsol, which in a charged cell gives a BRMIX warning, as it starts from neutral atoms. Every run is a single point at a structure that r²SCAN relaxed in our DFT code, in a cell that a learned potential had quenched. A defect's structure is a minimum from a search about one site. It needn't be the lowest there, nor its charge the stable one. The cell has one defect for about 100 O, and a uniform background cancels any charge. Its O are matched to the perfect film's by the least movement, which also names any vacant site, and a distance from the defect is from the nearest of that site and its H. r²SCAN and LAK are meta-GGAs, and HSE06 is a screened hybrid. A hyperfine coupling, as ESR or ENDOR sees it, is between the cell's one unpaired electron and a nucleus, with the atoms at rest, scalar relativity and no spin–orbit coupling. It has an isotropic (Fermi contact) part and a dipolar one, and its principal values include both. The core's polarisation is included for O, and left out for the metals. The nuclear g-factors are 5.586 for ¹H, −0.758 for ¹⁷O, 1.231 for ¹¹⁵In, 1.344 for ⁶⁹Ga and 0.350 for ⁶⁷Zn, from PySCF's table. An atom's spin is that within its own sphere, so the atoms' spins add up to less than one, and H's small sphere holds only about 37% of a neutral H atom's. The spread is the share of the atoms over which the spin lies, by the participation ratio of their spins' sizes. The pattern's standard deviation is that in field of all the ESR lines together, resolved splittings included, from the couplings of all the cell's In, Ga and H, taken as those isotopes, over all directions, at a g of 2 and in a much greater field. It isn't one line's width, and where one nucleus gives most of it, ESR may see separate lines. In, Ga and Zn count as bonded to O within 2.65, 2.35 and 2.5 Å, and to H within 2.45, 2.2 and 2.25, and H to O within 1.3.", "film's_making": "The film is modelled by 8 cubic, periodic and stoichiometric cells of 168 atoms, with no surface and no hydrogen of their own. A learned potential cooled each from a melt, at 10 K/ps from 1,900 to 700 K, at no pressure. r²SCAN relaxed the cells to zero pressure, though a cube keeps a shear stress of about 1 GPa, and aged them: it put a vacancy (neutral, and +2) or a proton at each O, or a hydride beside each metal atom, relaxed, undid that and relaxed again, and kept any form that was over 0.04 eV lower with no O–O or metal–metal bond. A wider search can still find lower ones. A sputtered or ALD film isn't made so, and its structure may differ.", "known_errors": "Such a form is almost never the stable one, and many sites have none. Of about 2,100, 99% lay over the mean of the two neighbouring charges in HSE06, and a neutral H atom by 1.7 to 3.2 eV. In eight small radicals in r²SCAN, each element's largest principal values were on average within 3% of those of PySCF with all electrons. In another, whose spin lies in a p orbital of O, r²SCAN's isotropic part there was 50% too large, and HSE06's 4%. At a Zn with spin in its d shell, the core's term that is left out can exceed the isotropic coupling. In six defects' cells in r²SCAN, four k-points moved the largest isotropic coupling by at most 3%, though in three the gap closed, so a larger cell, which wasn't tried, might not hold the electron so. LAK's and HSE06's values are at r²SCAN's structure, and would differ at their own. No second code has repeated a film.", "lab_check": "Against the largest principal values at ten nuclei, of interstitial Zn in ZnSe, H in CaF₂, muonium in MgO and the radicals ZnH, GaO and InO, HSE06's median miss was 5%, with eight within 30%, which passes our bars of 15% and three quarters. r²SCAN's was 5%, and LAK's 6%. But the only Ga and In among them, in GaO and InO, were 46 and 68% too small in HSE06, 30 and 44% in r²SCAN, and 10 and 12% in LAK. We found no measured coupling of a vacancy, or in a film.", "series": "Hyperfine couplings: single H atoms in oxygen vacancies in amorphous In–Ga–Zn oxide (In:Ga:Zn = 3:1:1)", "cell": {"name": "cell 7, site 113", "atoms_with_no_defect": "In42 Ga14 Zn14 O98", "side_Å": 12.91, "film's_density_g/cm³": 6.27}, "charge": "0", "hydrogen_is": "H on metal", "metals_about_the_vacant_site_in_the_perfect_film": "In2Ga", "atoms_within_4_Å_of_the_defect_or_described_below,_by_their_numbers_in_this_cell,_xyz_in_Å": "the vacant site: 2.15 0.21 -0.03; H 167: 0.00 0.00 0.00; In 36: 1.08 1.50 0.11; Zn 61: -0.46 -1.16 1.22; Ga 48: 3.08 0.06 -1.64; O 121: 0.25 -1.98 -1.10; O 87: 1.82 1.22 2.21; O 109: -0.61 2.42 0.82; O 135: 3.32 -2.19 -0.55; O 160: 2.71 1.79 -2.35; O 79: -0.71 0.08 2.80; O 132: 1.20 -2.05 1.65; O 117: 4.84 0.14 -1.11; Zn 62: -1.97 1.35 1.69; In 2: 2.65 -0.91 2.65; O 155: 2.37 3.29 0.33; O 100: 4.43 0.53 2.09; O 141: -1.94 -2.42 0.91; O 75: 2.59 -1.23 -2.94; Ga 52: 0.71 -1.62 -2.84; Ga 54: -1.40 -2.92 -0.88; In 6: 3.59 2.46 2.01; O 101: -3.29 0.21 0.83; O 102: -2.62 -1.61 -1.55; O 120: -0.07 -0.17 -3.60; In 38: 1.61 -3.39 -0.07; In 14: -3.52 0.33 -1.17; O 107: -0.17 3.06 -2.25; In 3: 5.04 -2.21 0.62; O 154: -2.63 1.98 -2.00; Ga 49: 0.61 1.18 3.65; In 1: -1.55 3.50 -0.69; In 9: 3.73 3.49 -1.49; In 37: 6.18 -0.59 -2.54", "about_this_form": ["In r²SCAN this form's highest filled level lies over the conduction edge or within 0.3 eV of it, so in a larger cell the band may take its electrons."], "electrons": "one more than O²⁻, OH⁻, H⁻ and H₂ need", "spin's_spread": {"r²SCAN": 0.061, "LAK": 0.058, "HSE06": 0.054}, "atom_with_the_most_spin_in_its_sphere": {"r²SCAN": "Ga 48", "LAK": "Ga 48", "HSE06": "Ga 48"}, "nuclei,_which_are_any_H_and_the_atoms_with_the_most_spin_or_contact_density": [{"nucleus": "¹H of atom 167", "neighbours_(and_how_many_O_each_metal_has)": "Zn at 1.75 Å (3 O), In at 1.85 Å (3 O); nearest O at 2.27 and 2.63 Å", "spin_in_s,_p_and_d": {"r²SCAN": "0.065 0.001 0.000", "LAK": "0.061 0.001 0.000", "HSE06": "0.062 0.001 0.000"}, "isotropic_coupling_MHz": {"r²SCAN": 257, "LAK": 236, "HSE06": 239}, "principal_values_MHz": {"r²SCAN": [253, 255, 262], "LAK": [232, 234, 241], "HSE06": [235, 238, 245]}}, {"nucleus": "⁶⁹Ga of atom 48", "neighbours": "O at 1.84, 1.90 and 1.91 Å; nearest metal In at 3.03 Å", "from_the_defect_Å": 1.87, "in_the_perfect_film": "O at 1.83, 1.83, 1.90 and 1.99 Å; nearest metal In at 3.04 Å", "moved_from_there_Å": 0.15, "spin_in_s,_p_and_d": {"r²SCAN": "0.060 0.064 0.008", "LAK": "0.062 0.067 0.008", "HSE06": "0.061 0.066 0.010"}, "isotropic_coupling_MHz": {"r²SCAN": 1154, "LAK": 1203, "HSE06": 1151}, "principal_values_MHz": {"r²SCAN": [1109, 1111, 1242], "LAK": [1152, 1154, 1304], "HSE06": [1105, 1107, 1242]}}, {"nucleus": "¹¹⁵In of atom 36", "neighbours": "O at 2.05, 2.21 and 2.24 Å; H at 1.85 Å; nearest metal Ga at 3.03 Å", "from_the_defect_Å": 1.69, "in_the_perfect_film": "O at 2.03, 2.07, 2.15, 2.31 and 2.35 Å; nearest metal Ga at 3.04 Å", "moved_from_there_Å": 0.68, "spin_in_s,_p_and_d": {"r²SCAN": "0.035 0.036 0.014", "LAK": "0.038 0.042 0.012", "HSE06": "0.046 0.042 0.014"}, "isotropic_coupling_MHz": {"r²SCAN": 1090, "LAK": 1128, "HSE06": 1295}, "principal_values_MHz": {"r²SCAN": [1037, 1047, 1185], "LAK": [1067, 1080, 1237], "HSE06": [1235, 1246, 1405]}}, {"nucleus": "¹⁷O of atom 160", "neighbours_(and_how_many_O_each_metal_has)": "Ga at 1.91 Å (3 O), Zn at 1.95 Å (4 O), In at 2.16 Å (6 O)", "from_the_defect_Å": 2.86, "in_the_perfect_film": "Ga at 1.99 Å (4 O), Zn at 2.00 Å (4 O), In at 2.24 Å (6 O), In at 2.35 Å (5 O)", "moved_from_there_Å": 0.17, "spin_in_s,_p_and_d": {"r²SCAN": "0.011 0.075 0.000", "LAK": "0.011 0.081 0.000", "HSE06": "0.012 0.075 0.000"}, "isotropic_coupling_MHz": {"r²SCAN": -97, "LAK": -102, "HSE06": -100}, "principal_values_MHz": {"r²SCAN": [-81, -82, -126], "LAK": [-87, -87, -131], "HSE06": [-84, -85, -131]}}, {"nucleus": "⁶⁷Zn of atom 61", "neighbours": "O at 1.93, 1.96 and 2.03 Å; H at 1.75 Å; nearest metal Ga at 2.89 Å", "from_the_defect_Å": 1.75, "in_the_perfect_film": "O at 1.90, 1.92, 1.97 and 2.29 Å; nearest metal In at 2.87 Å", "moved_from_there_Å": 0.83, "spin_in_s,_p_and_d": {"r²SCAN": "0.012 0.020 0.011", "LAK": "0.012 0.019 0.010", "HSE06": "0.013 0.020 0.008"}, "isotropic_coupling_MHz": {"r²SCAN": 52.4, "LAK": 49.8, "HSE06": 53.5}, "principal_values_MHz": {"r²SCAN": [47.4, 48.2, 61.6], "LAK": [45.1, 45.6, 58.6], "HSE06": [49.0, 49.4, 62.0]}}, {"nucleus": "¹⁷O of atom 155", "neighbours_(and_how_many_O_each_metal_has)": "In at 2.14 Å (4 O), In at 2.21 Å (3 O), In at 2.23 Å (5 O), In at 2.28 Å (6 O)", "from_the_defect_Å": 3.11, "in_the_perfect_film": "In at 2.15 Å (5 O), In at 2.23 Å (5 O), In at 2.25 Å (6 O), In at 2.26 Å (5 O)", "moved_from_there_Å": 0.25, "spin_in_s,_p_and_d": {"r²SCAN": "0.005 0.022 0.000", "LAK": "0.004 0.024 0.000", "HSE06": "0.005 0.022 0.000"}, "isotropic_coupling_MHz": {"r²SCAN": -44.2, "LAK": -41.5, "HSE06": -47.2}, "principal_values_MHz": {"r²SCAN": [-39.7, -39.9, -52.9], "LAK": [-36.9, -37.3, -50.4], "HSE06": [-42.4, -42.6, -56.5]}}, {"nucleus": "¹¹⁵In of atom 37", "neighbours": "O at 2.09, 2.09, 2.12, 2.25, 2.37 and 2.63 Å; nearest metal Zn at 3.10 Å", "from_the_defect_Å": 4.82, "in_the_perfect_film": "O at 2.06, 2.09, 2.12, 2.22 and 2.41 Å; nearest metal Zn at 3.06 Å", "moved_from_there_Å": 0.07, "spin_in_s,_p_and_d": {"r²SCAN": "0.006 0.002 0.000", "LAK": "0.006 0.002 0.000", "HSE06": "0.006 0.002 0.000"}, "isotropic_coupling_MHz": {"r²SCAN": 187, "LAK": 156, "HSE06": 159}, "principal_values_MHz": {"r²SCAN": [184, 185, 191], "LAK": [153, 154, 161], "HSE06": [157, 157, 164]}}], "ESR_pattern's_standard_deviation_mT": {"whole": {"r²SCAN": 123.6, "LAK": 127.1, "HSE06": 142.4}, "without_the_nucleus_that_adds_most": {"r²SCAN": 52.3, "LAK": 52.0, "HSE06": 50.6}}, "run_times": ["r²SCAN single point with spin, and hyperfine couplings, in VASP (168 atoms): 4,441 s on 16 vCPUs (AMD EPYC).", "LAK single point with spin, and hyperfine couplings, in VASP (168 atoms): 2,233 s on 16 vCPUs (AMD EPYC).", "HSE06 single point with spin, and hyperfine couplings, in VASP (168 atoms): 4,759 s on 32 vCPUs (AMD EPYC)."]}